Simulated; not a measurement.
{"formula": "KYCdSe3", "space_group": "Cmcm", "property": "spin–orbit splittings at the band edges", "method": {"name": "r²SCAN with spin–orbit coupling", "program": "dft", "known_error": "In our tests on 11 semiconductors with no atom heavier than tellurium, r²SCAN's split-off energies were typically 5% under the measured ones (in Carrier and Wei, arXiv:cond-mat/0403409), while its gaps are usually too narrow, and its spin splittings have had only one test against measurement (Sakano et al., arXiv:1205.3005)."}, "notes": ["The bands, and so the gap, were made self-consistent with spin–orbit coupling, with no atom moved.", "The crystal has an inversion, which with time reversal keeps every level twofold, so no band's spins are split.", "The remaining notes are on the crystal's structure and ground state.", "The gap in r²SCAN+rVV10 is typically 20 to 30% too narrow, by our tests."], "caution": "Some of these results are doubtful; see the notes after them.", "values": {"r²SCAN_gap_without_the_coupling_eV": 2.59, "r²SCAN_gap_with_the_coupling_eV": 2.47, "valence_top_at": "Γ", "conduction_bottom_at": "Γ", "valence_spin_splitting_meV": 0, "valence_spin_splitting_coefficient_α_eV_Å": 0, "conduction_spin_splitting_meV": 0, "conduction_spin_splitting_coefficient_α_eV_Å": 0}, "structure": {"cell": {"a": 4.215, "b": 14.544, "c": 11.045}, "sites": [["K", "4c", 0, 0.2526, 0.25], ["Y", "4a", 0, 0, 0], ["Cd", "4c", 0, 0.5391, 0.25], ["Se", "4c", 0, 0.9275, 0.25], ["Se", "8f", 0, 0.369, 0.5496]], "relaxed_in": "r²SCAN+rVV10", "starting_structure": "a calculated one from the Alexandria database"}, "ground_state": {"method": "r²SCAN+rVV10", "program": "dft", "energy_above_hull_meV_per_atom": 51, "magnetic_order": "none"}, "notes_on_the_results": {"notes": ["Without the coupling, the valence edge at Γ has three levels within 143 meV. With it, the second pair of levels there lies 94 meV lower than the first, and the third 301 meV lower. The closest fit to one threefold level has a split-off energy of 225 meV. That doesn't count as a value, since without the coupling another level lies only 113 meV beyond them, and may be among those pairs.", "Without the coupling, the conduction edge isn't a threefold level that lies clear of the other bands, so it gets no split-off energy."]}, "run_times": {"this_property": ["r²SCAN single point, 2 runs (12 atoms): 11 s (24 k-points) and 22 s (108 k-points) on 4 vCPUs (Intel Xeon).", "r²SCAN single point with band energies, 2 runs (12 atoms, 24 k-points): 24 s (bands at 4 k-points) and 30 s (bands at 52 k-points) on 4 vCPUs (Intel Xeon).", "r²SCAN+SOC single point with band energies (12 atoms, 24 k-points, with a search for the band edges over many further k-points): 17 s on 16 vCPUs (Intel Xeon).", "Together these used 10 vCPU-minutes."]}}